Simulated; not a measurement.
{"formula": "Fe2Al4Si5O18", "space_group": "Cccm", "property": "surface energy and band edges", "of": {"face": "(0 0 1)", "terminations": ["half a plane of O, with 2 O at 0.09 Å beneath it as cut", "half a plane of O, with Al2Si4O6 at 1.32 Å beneath it as cut"]}, "method": {"name": "r²SCAN+U (U = 2.5 eV on Fe) on a slab", "program": "dft"}, "notes": ["The cut leaves half of one plane on each side, and a face that ends in a whole plane can have very different values.", "The cut breaks 4.7 Al–O (1.75 to 1.78 Å), 2.3 Fe–O (2.14 to 2.19 Å) and 2.3 Si–O (1.64 Å) bonds per nm², for the two new faces together.", "The slab's two sides differ, so its energy and stress are their means, and any pair of numbers is in the order of the terminations.", "With a U, the d or f electrons at a face may have several states, and no other was sought.", "The slab is bare and stoichiometric. A learned potential (PET-OMat) chose its cut.", "The remaining notes are on the crystal's structure and ground state.", "In our tests on oxides, the gap in r²SCAN with a U missed measured ones by 0.5 eV on average, and was about as often too wide as too narrow.", "r²SCAN+U can choose the wrong magnetic order, or give one to a crystal that really has none."], "caution": "Some of these results are doubtful; see the notes after them.", "values": {"mean_surface_energy_J_per_m2": null, "ionisation_energy_eV": null, "electron_affinity_eV": null}, "structure": {"cell": {"a": 9.861, "b": 17.274, "c": 9.303}, "sites": [["Fe", "8h", 0, 0.1632, 0.25], ["Al", "8k", 0.25, 0.25, 0.2497], ["Al", "8l", 0.193, 0.0498, 0], ["Si", "4a", 0, 0, 0.25], ["Si", "8l", 0.0793, 0.3097, 0], ["Si", "8l", 0.2334, 0.6346, 0], ["O", "8l", 0.0759, 0.6618, 0], ["O", "8l", 0.1867, 0.3784, 0], ["O", "8l", 0.2488, 0.5435, 0], ["O", "16m", 0.0851, 0.061, 0.1516], ["O", "16m", 0.1041, 0.2553, 0.1421], ["O", "16m", 0.1964, 0.1731, 0.3575]], "relaxed_in": "r²SCAN+U (U = 2.5 eV on Fe)", "starting_structure": "a measured one from the Crystallography Open Database", "slab": {"atoms": 174, "thickness_A": 27.9, "surface_cell": {"a": 9.86, "b": 9.95, "gamma": 60.3}}}, "ground_state": {"method": "r²SCAN+U", "program": "dft", "energy_above_hull_meV_per_atom": 6, "magnetic_order": "antiferromagnetic", "kind_of_order_is_decided_in_this_method": false}, "notes_on_the_results": {"notes": ["Those differ slightly, which adds to the error of any difference between the runs, and can by itself fail a check.", "As cut, the slab has an electric field inside, from a polar cut or from charge that passes between its sides, and it wasn't relaxed. Another termination of this face needn't have one. Such a field tilts a slab's levels, and makes its energy depend on its thickness. Its electrons may also have filled other orbitals than the crystal's, which can itself give a field. So its figures are unreliable, and none is given as a value.", "The remaining notes are on the crystal's structure and ground state.", "The magnetic order is undecided, since the lowest states are too close to rank with confidence.", "The gap depends on the order: in r²SCAN+U and on the same k-points, another state, with a net moment of 4.0 μB per formula unit, has a gap that is 0.16 eV narrower."], "on_the_method": {"known_error": "None applies, since it gives no value."}}, "run_times": {"this_property": ["The learned potential PET-OMat, first guess at the structure, which DFT may not use (58 atoms): 15 s on 4 vCPUs (Intel Xeon).", "The learned potential PET-OMat, screening and relaxations of candidate slabs, 10 runs: from 9 s (at most 96 atoms) to 29 min (at most 200 atoms, 12 faces) on 16 vCPUs, summing to 49 min.", "r²SCAN+U relaxation in a fixed cell, 4 runs (spin-polarised): from 4.2 min (116 atoms, 4 k-points, cell with vacuum, 7 steps) to 6.9 min (58 atoms, 24 k-points, 8 steps) on 16 vCPUs (AMD EPYC), summing to 21 min.", "r²SCAN+U single point, 11 runs (spin-polarised): from 16 s (58 atoms, 3×3×3 k-mesh) to 26 min (174 atoms, 9 k-points, cell with vacuum) on 16 vCPUs (AMD EPYC), summing to 60 min.", "r²SCAN+U single point, 3 runs (174 atoms, 36 k-points, spin-polarised, cell with vacuum): 26 to 59 min each on 32 vCPUs, summing to 2.2 h.", "r²SCAN+U single point, with its SCF unconverged (174 atoms, 9 k-points, spin-polarised, cell with vacuum): 97 min on 32 vCPUs (AMD EPYC).", "r²SCAN+U single point (174 atoms, 9 k-points, spin-polarised, cell with vacuum): 12 h on 32 vCPUs (Intel Xeon).", "r²SCAN+U single point with band energies, 2 runs (58 atoms, bands at 1 k-point, spin-polarised): 16 s (8 k-points) and 26 s (3×3×3 k-mesh) on 16 vCPUs (AMD EPYC).", "HSE06 single point (58 atoms, 8 k-points, spin-polarised): 85 s on 32 vCPUs (AMD EPYC).", "Together these used 537 vCPU-hours.", "These runs were for 5 cuts of its faces together."]}}